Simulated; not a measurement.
{"formula": "Cs4K2CuSi2O8", "space_group": "P4_2/mnm", "property": "Bader charges", "method": {"name": "r²SCAN+U (U = 3 eV on Cu), with Bader's analysis of the density", "program": "our DFT code", "known_error": "In our tests on over 100 crystals, our DFT code's and VASP's mean charges of an element differed by 0.01 e in the median, and by about 0.3 e at most, in perchlorates, where our DFT code's match a calculation with all the electrons."}, "notes": ["Sites are numbered by element in the order of the structure's list, and are given only where an element's atoms differ by 0.05 e or more.", "A Bader charge is not an oxidation state: in a salt it's usually smaller, and in an alloy it also counts how the atoms share the space.", "Our own script averages the atoms' charges, and gives any maximum of the density on a bond between two like atoms of a non-metal or metalloid to those atoms.", "The remaining notes are on the crystal's structure and ground state.", "In our tests on ten oxides and oxychlorides of divalent Cu, the gap in r²SCAN with a U missed measured ones by 0.4 eV on average, and was from 1.0 too narrow to 0.4 too wide.", "r²SCAN+U can choose the wrong magnetic order, or give one to a crystal that really has none."], "caution": "The crystal's structure or ground state is in some doubt; see the notes after the results.", "structure": {"cell": {"a": 10.468, "c": 6.106}, "sites": [["Cs", "8i", 0.1383, 0.6141, 0], ["K", "4f", 0.3973, 0.3973, 0], ["Cu", "2a", 0, 0, 0], ["Si", "4f", 0.1757, 0.1757, 0], ["O", "8i", 0.1478, 0.3286, 0], ["O", "8j", 0.1018, 0.1018, 0.2073]], "relaxed_in": "r²SCAN+U (U = 3 eV on Cu)", "starting_structure": "a measured one from the Crystallography Open Database"}, "values": {"mean_charges_e": {"Cs": 0.85, "K": 0.84, "Cu": 1.03, "Si": 3.27, "O": -1.58}, "charges_of_unlike_sites_e": {"O1": -1.64, "O2": -1.52}, "mean_basin_volumes_Å3": {"Cs": 34.0, "K": 18.9, "Cu": 15.2, "Si": 3.0, "O": 17.5}}, "ground_state": {"method": "r²SCAN+U", "program": "our DFT code", "energy_above_hull_meV_per_atom": 0, "magnetic_order": "ferromagnetic", "kind_of_order_is_decided_in_this_method": false}, "notes_on_the_results": {"notes": ["The remaining notes are on the crystal's structure and ground state.", "The magnetic order is undecided, since the lowest states are too close to rank with confidence.", "The gap depends on the order: in r²SCAN+U and on the same k-points, another state, with opposed spins and no net moment, has a gap that is 0.06 eV wider."]}, "run_times": {"this_property": ["Our DFT code, r²SCAN+U single point with Bader charges (34 atoms, 72 k-points, spin-polarised): 55 s on 16 vCPUs (AMD EPYC)."]}}